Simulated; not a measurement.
{"formula": "GaAlP2", "space_group": "R3m", "property": "core-level shift in X-ray photoemission", "of": {"line": "Al 2p", "reference": "aluminium, in space group 225"}, "method": {"name": "r²SCAN without spin–orbit coupling, with a core electron taken out of one atom in a supercell of 64 atoms, and the valence electrons relaxed (ΔSCF). Our own script subtracts the reference crystal's result", "program": "VASP 6.6.1, with our DFT code and pydefect 0.10.1 for a charged supercell's images", "known_error": "In our tests on 31 lines of mostly covalent crystals with a gap and no oxygen or halogen, it missed the measured shifts by 0.3 eV on average, usually too high, and by about 0.9 in diamond, AlN and ZnS, while in ionic oxides most shifts were about 1 eV too high."}, "notes": ["The hole leaves the supercell charged. The screening part includes a correction of +0.22 eV for its periodic images, with the electrons' permittivity of 8.3 to 8.4 that our DFT code gives in r²SCAN.", "Counted from the valence band's top, as the known error's measurements of such crystals are too, a shift tells as much of that top as of the atom's charge. Counted from the Fermi level, as most spectra are, the line would lie higher by up to that top's real distance from the conduction band. The top is r²SCAN's, whose error differs between kinds of state, so a small shift between two crystals with unlike tops may be the functional's.", "A positive shift is a higher binding energy than the reference's. The initial-state part is from the level's depth in the ground state, and the screening part is positive where the hole is screened less well than in the reference. Satellites, vibrations and surfaces are left out.", "The level's depth is from the crystal's own cell, and the screening part from two runs of the supercell with the same settings, with the hole and without. There the hole's atom is a species of its own, and the others may have softer PAW files.", "The reference was calculated at its measured structure.", "The remaining notes are on the crystal's structure and ground state.", "The gap in r²SCAN is typically 20 to 30% too narrow, by our tests."], "values": {"binding_energy_from_the_valence_band_top_eV": 72.52, "binding_energy_shift_eV": -0.18, "initial_state_part_eV": -0.97, "screening_part_eV": 0.79, "counted_from": "the valence band's top", "reference_counted_from": "the Fermi level"}, "structure": {"cell": {"a": 3.866, "c": 18.936}, "sites": [["Ga", "3a", 0, 0, 0], ["Al", "3a", 0, 0, 0.4997], ["P", "3a", 0, 0, 0.125], ["P", "3a", 0, 0, 0.6249]], "relaxed_in": "r²SCAN", "starting_structure": "a guess, made by putting other elements into another crystal's structure, and relaxing or resizing it with learned potentials"}, "ground_state": {"method": "r²SCAN", "program": "our DFT code", "energy_above_hull_meV_per_atom": 3, "magnetic_order": "none"}, "run_times": {"this_property": ["Our DFT code, r²SCAN DFPT permittivity and Born charges with their ground state (4 atoms, 256 k-points, further k-points of its own for the field's response): 28 s on 4 vCPUs (AMD EPYC).", "pydefect, image-charge correction: 2 s on 4 vCPUs (AMD EPYC).", "Its runs, timed or not, include those on its reference."]}}